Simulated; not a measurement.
{"material": "amorphous Hf₇₅Sr₂₅ oxynitride with 18% N", "family": "amorphous high-κ oxides", "design": {"base": "Hf", "second": "Sr", "second_percent": 25, "third": null, "third_percent": 0, "fourth": null, "fourth_percent": 0, "nitrogen": 18}, "nominal_atomic_percent": {"Hf": 28.79, "N": 11.09, "O": 50.53, "Sr": 9.6}, "method": "One cell of this glass, which learned potentials quenched from the melt and DFT then relaxed. One cell's values scatter about the glass's. Springs kept the hot anions from pairing. So fast a quench leaves more disorder than a real glass has, and the composition may really crystallise or unmix. VASP then calculated the cells in r²SCAN+rVV10 at one k-point, without spin. A cell counts as relaxed if no force is over 0.15 eV/Å. A learned potential proposes how the ions follow a strain or a field, and directions in which it slides are pinned. That can leave one cell's modulus a fifth too high. The moduli are Voigt's averages, an upper bound. Neighbours are counted within 1.32 times the cation's usual distance to its three nearest anions, and their means are over the cations. The mean bond length averages each kind of bond's median. The formation energy is from the elements' crystals and molecules, whose runs had their own cutoff and k-meshes, with no correction. The electrons' responses are plain r²SCAN's. The spectrum is of independent electrons on a finer mesh, with the empty bands raised by HSE06's shift. Tauc's line is fitted where α is 30,000 to 200,000 per cm, and no gap is given where it ends well below the cells' lowest transitions. The index is at 633 nm, from ε∞ in a finite field, with that spectrum's dispersion.", "check_against_measurements": {"summary": "Against measurements on dense films and bulk glasses of oxides and oxynitrides, this method's mean error, and its root-mean-square error in a change, were: density 1% low and 5% (45 cases); Young's modulus 18% low and 21% (29 cases); index 1% high and 3% (34 cases); dielectric constant κ 3% low and 37% (76 cases); Tauc gap 13% low and 23% (31 cases, and 1 with no value). Over amorphous materials of all sorts, they were 1% high and 2% for 50 bond lengths, and 1% high and 13% for 53 coordination numbers. No formation energy or thermal conductivity was compared.", "properties": {"density": {"bar": "met", "least_change_taken_as_resolved": "12%"}, "Young's modulus": {"bar": "missed, with an error in a change of 21% (23% among films), against a bar of 11% and 64% for predicting no change", "least_change_taken_as_resolved": "26%"}, "refractive index": {"bar": "missed, with an error in a change of 4.1% among films, against a bar of 3.5% and 19% for predicting no change", "least_change_taken_as_resolved": "7%"}, "dielectric constant κ": {"bar": "missed, with an error in a change of 37% (45% among films), against a bar of 15% and 90% for predicting no change", "least_change_taken_as_resolved": "57%"}, "Tauc gap": {"bar": "missed, with an error in a change of 23%, against a bar of 9% and 39% for predicting no change", "least_change_taken_as_resolved": "26%"}, "mean bond length": {"bar": "missed, with an error in a change of 2.7% among films, against a bar of 2% and 22% for predicting no change", "least_change_taken_as_resolved": "4%"}, "mean coordination number": {"bar": "missed, with an error in a change of 13% (15% among films), against a bar of 10% and 69% for predicting no change", "least_change_taken_as_resolved": "17%"}}}, "atoms_in_the_cell": {"Hf": 30, "N": 12, "O": 52, "Sr": 10}, "density_g_per_cm3": 8.338, "youngs_modulus_gpa": 120.272, "mean_coordination": 6.175, "mean_bond_length_angstrom": 2.246, "formation_energy_ev_per_atom": -3.239, "bulk_modulus_gpa": 111.714, "shear_modulus_gpa": 45.538, "failures": [], "structure_from_the_learned_potential": {"cubic_cell_side_angstrom": 11.35, "positions_angstrom": {"Hf": [[0.099, 2.057, 8.683], [10.311, 8.41, 2.175], [6.622, 7.145, 6.686], [6.057, 3.694, 5.361], [8.719, 8.661, 8.291], [1.781, 8.787, 4.689], [7.245, 7.494, 2.647], [0.107, 7.37, 10.0], [8.58, 5.259, 4.473], [1.925, 3.131, 3.063], [9.939, 8.216, 5.414], [3.834, 7.499, 10.921], [3.349, 7.025, 7.69], [8.254, 2.863, 10.72], [5.475, 1.048, 10.977], [9.127, 4.73, 8.231], [10.94, 0.253, 3.39], [3.08, 3.579, 6.085], [9.628, 2.7, 5.786], [3.348, 1.387, 8.759], [5.601, 4.373, 1.372], [7.856, 2.42, 2.804], [1.68, 0.462, 5.976], [7.315, 0.844, 8.232], [4.81, 1.494, 2.631], [5.073, 9.89, 7.946], [10.045, 10.956, 6.81], [1.528, 9.768, 8.507], [4.422, 9.49, 2.078], [4.874, 0.854, 5.58]], "N": [[8.698, 10.682, 8.407], [6.217, 1.831, 4.267], [4.94, 2.571, 6.757], [5.428, 0.138, 9.1], [4.361, 2.46, 10.165], [3.743, 3.127, 2.061], [10.488, 8.876, 7.185], [8.038, 4.074, 6.07], [10.577, 3.459, 7.397], [0.101, 8.035, 3.851], [0.367, 0.184, 7.8], [6.341, 2.074, 1.413]], "O": [[8.612, 1.13, 6.488], [11.129, 1.21, 5.317], [6.54, 4.174, 11.002], [2.445, 7.151, 5.764], [10.997, 7.223, 0.757], [8.988, 0.845, 3.274], [6.925, 4.254, 3.274], [4.279, 4.311, 4.606], [2.885, 5.014, 7.515], [5.82, 8.672, 3.321], [6.98, 6.632, 4.581], [1.534, 4.025, 4.849], [10.925, 10.313, 1.756], [2.05, 2.173, 7.233], [9.3, 8.184, 10.103], [4.34, 0.047, 1.093], [3.025, 1.683, 4.776], [7.897, 6.399, 8.093], [2.533, 11.145, 9.602], [1.353, 10.766, 4.17], [9.582, 3.596, 3.85], [7.492, 0.951, 10.423], [9.867, 10.213, 4.806], [4.143, 5.814, 0.803], [5.404, 8.427, 0.574], [6.242, 11.037, 6.561], [9.157, 6.66, 2.941], [10.054, 1.831, 10.075], [7.732, 2.909, 8.647], [6.619, 8.607, 8.387], [8.021, 8.54, 6.044], [6.753, 6.098, 1.431], [0.816, 1.557, 2.46], [3.583, 11.332, 7.005], [1.779, 9.77, 6.447], [2.872, 8.896, 0.797], [4.656, 11.026, 3.7], [8.98, 2.925, 1.22], [1.901, 6.618, 10.774], [4.618, 6.486, 9.322], [9.808, 6.219, 5.709], [10.662, 6.02, 8.737], [5.549, 5.485, 6.589], [1.146, 4.465, 1.843], [0.393, 9.412, 10.119], [8.395, 9.031, 2.065], [9.067, 4.661, 10.252], [1.657, 2.328, 9.81], [3.568, 8.835, 8.916], [4.813, 8.115, 6.584], [1.475, 7.614, 8.335], [3.153, 8.415, 3.311]], "Sr": [[5.479, 4.206, 8.729], [1.828, 6.783, 1.914], [1.73, 11.072, 0.492], [0.594, 5.674, 6.661], [7.164, 6.772, 10.493], [10.194, 4.892, 1.368], [4.443, 6.689, 4.43], [9.506, 10.778, 10.834], [2.554, 4.088, 11.109], [7.405, 10.55, 4.337]]}}, "structure_relaxed_by_dft": {"cubic_cell_side_angstrom": 11.293, "positions_angstrom": {"Hf": [[0.143, 2.029, 8.613], [10.22, 8.469, 2.119], [6.417, 7.012, 6.736], [5.986, 3.756, 5.214], [8.668, 8.595, 8.105], [1.71, 8.685, 4.77], [7.068, 7.914, 2.026], [0.054, 7.298, 9.933], [8.395, 5.377, 4.355], [2.133, 3.2, 3.195], [9.772, 8.128, 5.19], [3.8, 7.504, 10.892], [3.346, 6.861, 7.686], [8.186, 2.754, 10.712], [5.491, 0.952, 10.891], [9.063, 4.549, 8.193], [10.985, 0.316, 3.408], [3.05, 3.67, 6.206], [9.566, 2.672, 5.578], [3.373, 1.351, 8.74], [5.637, 4.419, 1.374], [7.905, 2.478, 2.77], [1.728, 0.437, 5.996], [7.312, 0.805, 8.138], [4.901, 1.507, 2.556], [5.026, 9.785, 7.904], [10.055, 10.879, 6.704], [1.535, 9.668, 8.526], [4.353, 9.533, 2.205], [4.837, 0.912, 5.561]], "N": [[8.685, 10.578, 8.277], [6.202, 1.868, 4.223], [4.93, 2.64, 6.698], [5.402, 0.127, 9.013], [4.399, 2.418, 10.138], [3.887, 3.161, 2.017], [10.422, 8.803, 6.98], [7.967, 3.97, 5.886], [10.495, 3.361, 7.262], [0.103, 7.941, 3.761], [0.412, 0.134, 7.79], [6.45, 2.017, 1.314]], "O": [[8.597, 1.102, 6.421], [11.127, 1.146, 5.36], [6.561, 4.175, 10.938], [2.404, 7.031, 5.77], [10.853, 7.143, 0.8], [9.09, 1.133, 3.621], [6.837, 4.227, 3.144], [4.093, 4.284, 4.511], [2.613, 4.924, 7.735], [5.885, 8.698, 3.356], [6.599, 6.124, 4.883], [1.485, 4.015, 4.953], [10.924, 10.352, 1.768], [2.062, 2.169, 7.254], [9.285, 8.043, 9.902], [4.342, 0.047, 1.099], [3.005, 1.698, 4.796], [7.609, 6.019, 8.04], [2.605, 11.022, 9.581], [1.348, 10.676, 4.219], [9.499, 3.828, 3.641], [7.486, 0.856, 10.293], [9.761, 10.139, 4.631], [4.229, 5.909, 0.936], [5.502, 8.44, 0.712], [6.202, 10.978, 6.53], [8.734, 7.379, 3.284], [10.002, 1.764, 9.941], [7.705, 2.858, 8.598], [6.569, 8.486, 8.392], [7.863, 8.329, 6.029], [7.004, 6.069, 1.433], [0.952, 1.644, 2.576], [3.604, 0.006, 6.981], [1.879, 9.69, 6.495], [2.918, 8.931, 0.838], [4.632, 11.014, 3.701], [9.109, 2.68, 1.181], [1.927, 6.632, 10.788], [4.597, 6.38, 9.392], [9.695, 6.15, 5.614], [10.522, 5.941, 8.679], [4.932, 5.578, 6.744], [1.318, 4.477, 1.913], [0.365, 9.334, 10.122], [8.427, 9.181, 1.347], [9.103, 4.506, 10.242], [1.661, 2.228, 9.863], [3.568, 8.699, 8.953], [4.718, 8.146, 6.551], [1.415, 7.544, 8.337], [3.11, 8.442, 3.388]], "Sr": [[5.527, 4.154, 8.695], [1.787, 6.819, 1.944], [1.73, 11.191, 0.471], [0.495, 5.681, 6.629], [7.25, 6.595, 10.353], [10.33, 4.65, 1.294], [4.364, 6.657, 4.355], [9.45, 10.63, 10.734], [2.641, 4.083, 11.045], [7.367, 10.584, 4.446]]}}, "run_times": ["melt and quench on the learned potential PET-MAD-S 1.6 (with VASP's single points, to correct its pressure), 6 runs (97 to 104 atoms): 8,980 to 10,650 s each on 4 vCPUs (AMD EPYC).", "r²SCAN+rVV10 relaxation in VASP, 6 runs (97 to 104 atoms): 479 to 1,844 s each on 16 vCPUs (AMD EPYC, Intel Xeon).", "r²SCAN response to a field in VASP, 4 runs (97 to 104 atoms): 1,674 to 2,754 s each on 16 vCPUs (AMD EPYC).", "r²SCAN+rVV10 force constants in VASP, 4 runs (97 to 104 atoms): 634 to 1,679 s each on 16 vCPUs (AMD EPYC, Intel Xeon).", "r²SCAN+rVV10 elastic constants in VASP, 6 runs (97 to 104 atoms): 720 to 1,895 s each on 16 vCPUs (AMD EPYC, Intel Xeon).", "HSE06 levels in VASP, 4 runs (97 to 104 atoms): 220 to 410 s each on 16 vCPUs (AMD EPYC, Intel Xeon).", "r²SCAN optical spectrum in VASP, 4 runs (97 to 104 atoms): 808 to 1,064 s each on 16 vCPUs (AMD EPYC, Intel Xeon)."]}